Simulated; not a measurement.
{"formula": "Ce2Hf2O7", "space_group": "Fd-3m", "property": "electric field gradients and quadrupole couplings", "method": {"name": "r²SCAN+U (U = 1 eV on Ce)", "program": "dft", "known_error": "In our tests on 74 crystals, none a known magnet or with a U, 83 quadrupole couplings lay typically 10% from the measured ones, but small ones can be far off, and in four salts with nearly degenerate d orbitals Fe's Mössbauer splittings were mostly 1.6 to 3 times too large."}, "notes": ["The gradients are for atoms at rest. Vzz is the tensor's principal value of largest size. A coupling is the size of eQVzz/h, for the isotope's tabulated quadrupole moment Q (Stone, IAEA, INDC(NDS)-0833, 2021). A site's number counts its element's sites in the structure's order.", "Spin–orbit coupling is left out, which can move the gradients at and beside Ce and Hf. In our tests it moved some heavy elements' by next to nothing, and Bi's in Bi₂Se₃ by over half.", "The gradients are those of the magnetic state, whose order, uneven filling of the orbitals or slight distortion can give a site a gradient or an asymmetry that the structure's symmetry forbids. Where it makes a site's atoms differ, the largest is given. An NQR line leaves out the hyperfine field of that order, which would split it.", "The remaining notes are on the crystal's structure and ground state.", "In our tests on UO₂, CeO₂ and CeF₃, the gap in r²SCAN+U was about 1 to 3 eV too narrow (against the measured gaps in Chen and Kaltsoyannis, J. Phys. Chem. C 126, 11426, 2022; Lukens et al., Chemical Science, 2023; and Itoh et al., Journal of Luminescence, 2009).", "r²SCAN+U can choose the wrong magnetic order, or give one to a crystal that really has none."], "caution": "The crystal's structure or ground state is in some doubt; see the notes after the results.", "structure": {"origin_choice": 2, "cell": {"a": 10.717}, "sites": [["Ce", "16c", 0, 0, 0], ["Hf", "16d", 0.5, 0.5, 0.5], ["O", "8a", 0.125, 0.125, 0.125], ["O", "48f", 0.4188, 0.125, 0.125]], "relaxed_in": "r²SCAN+U (U = 1 eV on Ce)", "starting_structure": "a calculated one from the Alexandria database"}, "values": {"sites": {"Ce": {"Vzz_1e21_V_per_m2": null}, "Hf": {"Vzz_1e21_V_per_m2": 27.2, "asymmetry": 0.0, "isotope": "177Hf", "quadrupole_coupling_size_MHz": 2213, "highest_NQR_line_MHz": 474}, "O1": {"Vzz_1e21_V_per_m2": 0.0}, "O2": {"Vzz_1e21_V_per_m2": 2.01, "asymmetry": 0.79, "Vzz_axis": "along ⟨100⟩", "isotope": "17O", "quadrupole_coupling_size_MHz": 1.25, "highest_NQR_line_MHz": 0.341}}}, "ground_state": {"method": "r²SCAN+U", "program": "dft", "energy_above_hull_meV_per_atom": 0, "magnetic_order": "ferromagnetic", "kind_of_order_is_decided_in_this_method": false}, "notes_on_the_results": {"notes": ["In 10²¹ V/m², Vzz comes out as −16.1 (asymmetry 0.05) at Ce. That isn't given as a value, since the f shell may be partly filled, and this calculation can't be relied on for which of its orbitals are filled.", "By Löwdin's projections, O2's p orbital along the axis of Vzz holds 1.65 electrons, and the two across it 1.68 each on average. These counts move charge from anions to cations, so they compare only between sites with like neighbours, and to about 0.03 electron. In our tests an imbalance of under 0.2 electron followed the gradient poorly.", "The remaining notes are on the crystal's structure and ground state.", "The magnetic order is undecided, since the lowest states are too close to rank with confidence.", "The gap depends on the order: in r²SCAN+U and on the same k-points, another state, with opposed spins and no net moment, has a gap that is 0.12 eV wider.", "The electrons with a U may settle in several states, and this is the lowest that a search found in this cell."]}, "run_times": {"this_property": ["r²SCAN+U single point with electric field gradients (22 atoms, 128 k-points, spin-polarised): 58 s on 16 vCPUs (Intel Xeon).", "r²SCAN+U single point (22 atoms, 128 k-points, spin-polarised): 74 s on 16 vCPUs (Intel Xeon).", "Together these used 35 vCPU-minutes."]}}